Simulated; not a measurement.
{"formula": "PaGeO4Cl", "space_group": "C2/m", "property": "refractive index and optical absorption", "method": {"name": "r²SCAN by independent particles, moved to HSE06's gap, without excitons, local fields, phonons or spin–orbit coupling", "program": "dft", "known_error": "In our tests on 54 crystals with direct gaps over 1.2 eV, it missed the refractive index measured below the gap by 3% on average, while Abbe numbers were about a quarter too high, and absorption near the edge was often only half the measured."}, "notes": ["If p, d or f levels of Pa form a band edge, spin–orbit coupling mixes them, which can brighten a weak or forbidden transition, though not one that parity forbids, and can shrink the spread between polarisations. r²SCAN misplaces the f levels of Pa, so the transitions from or to them are unreliable.", "The onsets share the error of HSE06's gap. In our three tests on gaps that end in an empty f level, HSE06 without spin–orbit coupling lay 0 to 1.1 eV above the measured optical gap.", "Coordinates of k are in the reciprocal axes of the conventional cell.", "The remaining notes are on the crystal's structure and ground state.", "Few compounds of Pa have been made, so a missing competing phase is likelier than usual.", "Where empty 5f levels set the gap, that in r²SCAN can be far narrower than a hybrid functional's, and we haven't tested it against measurement.", "With spin–orbit coupling a gap in r²SCAN is usually too narrow, so it needn't be nearer the real one than the gap without."], "caution": "Some of these results are doubtful; see the notes after them.", "structure": {"cell": {"a": 10.09, "b": 6.918, "c": 6.774, "beta": 107.01}, "sites": [["Pa", "4i", 0.2416, 0, 0.142], ["Ge", "4i", 0.3627, 0, 0.7276], ["O", "4i", 0.287, 0, 0.4635], ["O", "4i", 0.4584, 0, 0.2117], ["O", "8j", 0.1993, 0.3098, 0.1485], ["Cl", "4i", 0.0152, 0, 0.7715]], "relaxed_in": "r²SCAN", "starting_structure": "a calculated one from the Alexandria database"}, "values": {"refractive_index_at_long_wavelengths": 1.97, "electronic_permittivity": 3.89, "refractive_index_at_589_nm": 2.02, "refractive_index_at_589_nm_by_polarisation": {"along b": 1.96, "along c": 2.02, "perpendicular to the bc plane": 2.09}, "birefringence_at_long_wavelengths": 0.11, "birefringence_at_589_nm": 0.127, "abbe_number": 25, "onset_of_direct_absorption_at_1_per_μm_eV": 4.27, "onset_above_band_gap_eV": 0.11, "onset_of_direct_absorption_at_10_per_μm_eV": 4.51, "direct_absorption_at_589_nm_per_μm": 0, "efficiency_of_an_ideal_solar_cell_0.5_μm_thick_by_direct_absorption_percent": 0.0}, "ground_state": {"method": "r²SCAN", "program": "dft", "energy_above_hull_meV_per_atom": 40, "magnetic_order": "none"}, "notes_on_the_results": {"notes": ["Every transition is moved up by 1.18 eV, which makes the least direct gap 4.17 eV, as in HSE06. That is also its band gap, to within 0.02 eV.", "The transition across r²SCAN's least direct gap, at the zone-boundary point k = (0.5, 0.5, 0), is forbidden or nearly so: its Kane energy 2|p|²/m is under 0.01 eV. No transition at that point up to 3.0 eV higher has a mean Kane energy of 1 eV.", "Some polarisation reaches 1 per μm at 4.18 eV, and at 4.39 eV all of them do, a spread of 0.21 eV. The first polarisation lies at 46° from c and the last nearly perpendicular to the ab plane, 38° apart. In between, the strongest absorption falls back to 1.1 per μm, at 4.25 eV.", "Up to 11 eV, the mean ε₂, smoothed by 0.1 eV, has peaks of 4.1 at 5.7 eV and 4.2 at 9.8 eV.", "Spin–orbit coupling, which is left out, narrows the least direct gap by 0.09 eV, and may move the onsets by as much."]}, "run_times": {"this_property": ["HSE06 single point with band energies (14 atoms, 48 k-points, bands at 9 k-points): 2.1 min on 16 vCPUs (Intel Xeon).", "r²SCAN single point with independent-particle optics (14 atoms, 72 k-points, 129 bands, k·p interpolation between the k-points): 97 s on 4 vCPUs (Intel Xeon).", "r²SCAN single point with independent-particle optics (14 atoms, 72 k-points, 1 k-point for the optics, 48 empty bands): 30 s on 4 vCPUs (Intel Xeon).", "Together these used 42 vCPU-minutes."]}}